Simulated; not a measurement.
{"formula": "Nb5Ag", "space_group": "Cmmm", "property": "electric field gradients and quadrupole couplings", "method": {"name": "r²SCAN", "program": "dft", "known_error": "In our tests on 74 crystals, 83 quadrupole couplings of various elements lay typically 10% from the measured ones, and within 25% four times in five, though small ones can be far off."}, "notes": ["The gradients are for atoms at rest. Vzz is the tensor's principal value of largest size. A coupling is the size of eQVzz/h, for the isotope's tabulated quadrupole moment Q (Stone, IAEA, INDC(NDS)-0833, 2021). A site's number counts its element's sites in the structure's order."], "caution": "Some of these results are doubtful; see the notes after them.", "structure": {"cell": {"a": 4.683, "b": 13.54, "c": 3.377}, "sites": [["Nb", "2a", 0, 0, 0], ["Nb", "4i", 0, 0.3266, 0], ["Nb", "4j", 0, 0.1627, 0.5], ["Ag", "2c", 0.5, 0, 0.5]], "relaxed_in": "r²SCAN", "starting_structure": "a calculated one from the Alexandria database"}, "values": {"sites": {"Nb1": {"Vzz_1e21_V_per_m2": -3.06, "asymmetry": 0.43, "Vzz_axis": "along c", "isotope": "93Nb", "quadrupole_coupling_size_MHz": 23.7, "highest_NQR_line_MHz": 3.88}, "Nb2": {"Vzz_1e21_V_per_m2": 2.57, "asymmetry": 0.56, "Vzz_axis": "along b", "isotope": "93Nb", "quadrupole_coupling_size_MHz": 19.9, "highest_NQR_line_MHz": 3.23}, "Nb3": {"Vzz_1e21_V_per_m2": 5.41, "asymmetry": 0.85, "Vzz_axis": "along b", "isotope": "93Nb", "quadrupole_coupling_size_MHz": 41.8, "highest_NQR_line_MHz": 6.55}, "Ag": {"Vzz_1e21_V_per_m2": 5.11, "asymmetry": 0.43}}}, "ground_state": {"method": "r²SCAN", "program": "dft", "energy_above_hull_meV_per_atom": 125, "magnetic_order": "none"}, "notes_on_the_results": {"notes": ["By Löwdin's projections, Nb1's d orbitals hold 4.37 electrons, and dxy + dx²−y² − (dxz + dyz)/2 − dz² is −0.02, with z along the axis of Vzz; Nb2's d orbitals hold 4.31 electrons, and dxy + dx²−y² − (dxz + dyz)/2 − dz² is +0.09, with z along the axis of Vzz; Nb3's d orbitals hold 4.44 electrons, and dxy + dx²−y² − (dxz + dyz)/2 − dz² is −0.06, with z along the axis of Vzz. These counts move charge from anions to cations, so they compare only between sites with like neighbours, and to about 0.03 electron. A positive imbalance makes Vzz more positive, but uneven p orbitals, which aren't counted, often outweigh it.", "At Ag, a coarser mesh of k-points may change the gradient by up to a quarter, or by 0.04 × 10²¹ V/m² where it is small.", "Where the asymmetry is near 1, Vzz's sign and axis say little."]}, "run_times": {"this_property": ["r²SCAN single point with electric field gradients (6 atoms, 3,456 k-points): 22 s on 16 vCPUs (Intel Xeon).", "r²SCAN single point with electric field gradients (6 atoms, 1,800 k-points): 45 s on 4 vCPUs (Intel Xeon).", "r²SCAN single point (6 atoms, 864 k-points): 32 s on 4 vCPUs (Intel Xeon).", "Together these used 11 vCPU-minutes."]}}